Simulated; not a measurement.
{"formula": "VOF2", "space_group": "P2_1/c", "property": "effective masses", "method": {"name": "r²SCAN+U without spin–orbit coupling or phonons, as the bare bands' conductivity masses, averaged over each edge's carriers at 300 K", "program": "The DFT code and BoltzTraP2 26.3.1"}, "notes": ["A carrier's mass is the harmonic mean over directions.", "The distance to the next band is the least at one k-point, among the states within 0.1 eV of the edge.", "The moments are held in their order, which a real crystal may have lost at 300 K. Another order, even of nearly the same energy, can halve or double a heavy mass.", "Values are capped at 50 mₑ. A heavier mass is only rough, and the interpolation's noise can make it far too light.", "These masses can depend strongly on the U, and with the same U two codes differed by a quarter in one of our tests. Real carriers in such a crystal may hop as small polarons, which are left out.", "Coordinates of k are in the reciprocal axes of the conventional cell.", "The remaining notes are on the crystal's structure and ground state.", "In our tests on five chlorides and bromides, the gap in r²SCAN with a U was up to 1.5 eV too narrow. We have tested no fluoride, whose gap may be several eV too narrow.", "r²SCAN+U can choose the wrong magnetic order, or give one to a crystal that really has none.", "A U can give moments to a compound with one d electron that really has none, as it does the metal SrVO₃, and VO₂, whose ions really pair."], "caution": "Some of these results are doubtful; see the notes after them.", "values": {"electron_mass_mₑ": 2.2, "electron_masses_by_direction_mₑ": {"along c": 0.87, "normal to the bc plane": 8.0, "along b": 8.8}, "electron_density_of_states_mass_mₑ": 7.2, "effective_density_of_conduction_states_at_300_K_per_cm3": 4.9e+20, "conduction_bottom_at": "zone-boundary point k = (0.5, 0.5, 0)", "distance_to_the_next_conduction_band_of_its_spin_eV": 0.02, "hole_mass_mₑ": 16, "hole_masses_by_direction_mₑ": {"along a": 6.5, "along b": 28, "normal to the ab plane": "over 50"}, "hole_density_of_states_mass_mₑ": 28, "effective_density_of_valence_states_at_300_K_per_cm3": 3.8e+21, "valence_top_at": "zone-boundary point k = (0.5, 0.5, 0)", "distance_to_the_next_valence_band_of_its_spin_eV": 0.0}, "structure": {"cell": {"a": 5.275, "b": 5.094, "c": 7.361, "beta": 93.58}, "sites": [["V", "4e", 0.2498, 0.2309, 0.2113], ["O", "4e", 0.2502, 0.1645, 0.9978], ["F", "4e", 0.0638, 0.5676, 0.7964], ["F", "4e", 0.4386, 0.558, 0.2036]], "relaxed_in": "r²SCAN+U (U = 1 eV on V)", "starting_structure": "a calculated one from the Alexandria database"}, "ground_state": {"method": "r²SCAN+U", "program": "dft", "energy_above_hull_meV_per_atom": 27, "magnetic_order": "antiferromagnetic"}, "notes_on_the_results": {"notes": ["Holes, whose edge lies at the zone-boundary point k = (0.5, 0.5, 0): 6.54 mₑ along a, 27.6 along b and 3400 normal to the ab plane, with a harmonic mean of 15.8. Their density-of-states mass, with all bands and valleys, is 28.3 mₑ. At the edge's own wavevector, the next band of its spin lies 0.01 eV lower. Among the states within 0.1 eV of the edge, that vertical distance falls to zero.", "The gap of these bands, 1.98 eV, is well under HSE06's, 3.69, but HSE06 can overstate the gaps of such compounds, so either may be the nearer.", "The remaining notes are on the crystal's structure and ground state.", "The crystal lies 27 meV per atom above another structure of this formula, one from our own calculations in space group Cc."], "on_the_method": {"known_error": "We have no test on magnets or on bands as narrow as its holes', whose masses depend strongly on the functional and the U, and whose real carriers often hop as small polarons."}}, "run_times": {"this_property": ["r²SCAN+U single point with band energies, 6 runs (16 atoms, 200 k-points, spin-polarised): from 25 s (bands at 1 k-point) to 85 s (bands at 320 k-points) on 16 vCPUs (Intel Xeon), summing to 5.7 min.", "BoltzTraP2, band interpolation and Boltzmann transport (16 atoms, 8 bands, 602 irreducible k-points): 12 s on 4 vCPUs (Intel Xeon).", "Together these used 93 vCPU-minutes."]}}